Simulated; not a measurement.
{"formula": "Rb2KTaSe4", "space_group": "I-42m", "property": "relaxed structure and formation energy", "method": {"name": "r²SCAN+rVV10", "program": "dft"}, "notes": ["A learned potential took the relaxation's first steps, and DFT finished it. No distortion of lower symmetry was looked for, except any that an order of spins or orbitals brings, so the crystal may be unstable against one.", "The values with spin–orbit coupling rest on a further run, with no atom moved. All the others leave it out.", "The hull is built from a list of measured and predicted phases of these elements, in the same method. Most of those were relaxed by a learned potential and then loosely by DFT, which in a few left the potential's cell as it was.", "In our tests the cohesive energies of 22 transition metals missed by 0.4 eV per atom on average, and a compound carries its elements' errors in proportion.", "The formation energy is relative to bcc Rb, bcc K, bcc Ta and trigonal Se.", "Our list of phases has no other structure of this formula, so none was compared.", "The gap in r²SCAN+rVV10 is typically 20 to 30% too narrow, by our tests."], "values": {"formation_energy_eV_per_atom": -1.3, "energy_above_hull_meV_per_atom": 37, "cohesive_energy_eV_per_atom": 4.02, "band_gap_eV": 2.34, "gap_is_direct": true, "least_direct_gap_eV": 2.34, "density_g_per_cm3": 4.36, "volume_Å3_per_atom": 33.69, "magnetic_order": "none", "formation_energy_with_spin_orbit_eV_per_atom": -1.299, "band_gap_with_spin_orbit_eV": 2.27, "least_direct_gap_with_spin_orbit_eV": 2.27, "dimensions_of_bonding": 3, "is_polar": false, "nearest_neighbours_Å": {"Ta–Se": 2.41, "K–Se": 3.23, "Rb–Se": 3.37}, "neighbours": {"Rb": "8 Se (4 at 3.37 and 4 at 4.00 Å) and 2 Rb at 3.97 Å [RbSe₈ triangular dodecahedron]", "K": "8 Se (4 at 3.23 and 4 at 4.11 Å), 2 Ta at 3.97 Å and 4 Rb at 4.12 Å [distorted KSe₈ triangular dodecahedron]", "Ta": "4 Se at 2.41 Å [TaSe₄ tetrahedron]", "Se": "1 Ta at 2.41 Å, 2 K at 3.23 and 4.11 Å and 4 Rb (2 at 3.37 and 2 at 4.00 Å)"}, "lowest_mixture_of_other_formulas": [{"formula": "Rb3TaSe4", "space_group": "Pnma", "share_of_atoms": 0.667, "formation_energy_eV_per_atom": -1.35, "structure_is_by_analogy": true}, {"formula": "K3TaSe4", "space_group": "Cmc2_1", "share_of_atoms": 0.333, "formation_energy_eV_per_atom": -1.31, "structure_is_from": "our own calculations"}], "energy_above_that_mixture_meV_per_atom": 37}, "structure": {"cell": {"a": 8.242, "c": 7.935}, "sites": [["Rb", "4c", 0, 0.5, 0], ["K", "2a", 0, 0, 0], ["Ta", "2b", 0, 0, 0.5], ["Se", "8i", 0.1682, 0.1682, 0.3234]], "relaxed_in": "r²SCAN+rVV10", "before_relaxation": {"source": "a calculated one from the Open Quantum Materials Database", "space_group": "I-42m", "cell": {"a": 8.419, "c": 8.129}, "sites": [["Rb", "4c", 0, 0.5, 0], ["K", "2a", 0, 0, 0], ["Ta", "2b", 0, 0, 0.5], ["Se", "8i", 0.1661, 0.1661, 0.3264]]}}, "notes_on_the_results": {"notes": ["The relaxed crystal is itself among the listed phases, one from OQMD.", "No moments survive from a start with parallel spins.", "The band gap is direct, at the zone-boundary point k = (1, 0, 0). Here k is in the reciprocal axes of the conventional cell."], "on_the_method": {"known_error": "On compounds with a large volume per atom in our tests, it missed measured formation enthalpies by 0.06 eV per atom and volumes by 1.7% on average. Its competing phases and elements may have used any of our builds. Put on one zero, their energies agreed within 0.13 meV per atom in nine of ten, but about one magnetic run in fifty ended in another state."}}, "run_times": {"relaxation_and_ground_state": ["The learned potential PET-MAD, first guess at the structure, which DFT may not use (8 atoms): 10 s on 4 vCPUs (AMD EPYC).", "r²SCAN+rVV10 single point, 3 runs (8 atoms): from 5 s (3×3×3 k-mesh) to 25 s (192 k-points) on 4 vCPUs, summing to 54 s.", "r²SCAN+rVV10 relaxation (8 atoms, 32 k-points, 6 steps): 26 s on 4 vCPUs (Intel Xeon).", "r²SCAN+rVV10 single point with band energies, 2 runs (8 atoms, 32 k-points): 7 s (bands at 3 k-points) and 28 s (bands at 37 k-points) on 4 vCPUs.", "r²SCAN+rVV10+SOC single point with band energies (8 atoms, 3×3×3 k-mesh, bands at 8 k-points): 8 s on 16 vCPUs (Intel Xeon).", "Together these used 10 vCPU-minutes."]}}